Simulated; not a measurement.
{"formula": "CaAu4Al", "space_group": "Cmcm", "property": "Bader charges", "method": {"name": "r²SCAN, with Bader's analysis of the density", "program": "our DFT code", "known_error": "In our tests on over 100 crystals, our DFT code's and VASP's mean charges of an element differed by 0.01 e in the median, and by about 0.3 e at most, in perchlorates, where our DFT code's match a calculation with all the electrons."}, "notes": ["Sites are numbered by element in the order of the structure's list, and are given only where an element's atoms differ by 0.05 e or more.", "A Bader charge is not an oxidation state: in a salt it's usually smaller, and in an alloy it also counts how the atoms share the space.", "Our own script averages the atoms' charges, and gives any maximum of the density on a bond between two like atoms of a non-metal or metalloid to those atoms.", "Electrons between the atoms, as in an electride, count as an atom's unless the density has a maximum there.", "The values leave out spin–orbit coupling."], "values": {"mean_charges_e": {"Ca": 1.46, "Au": -0.84, "Al": 1.91}, "charges_of_unlike_sites_e": {"Au1": -0.42, "Au2": -0.58, "Au3": -1.19}, "mean_basin_volumes_Å3": {"Ca": 13.0, "Au": 24.2, "Al": 6.9}}, "structure": {"cell": {"a": 4.231, "b": 16.697, "c": 6.606}, "sites": [["Ca", "4c", 0, 0.3926, 0.25], ["Au", "4a", 0, 0, 0], ["Au", "4c", 0, 0.5732, 0.25], ["Au", "8f", 0, 0.1729, 0.0385], ["Al", "4c", 0, 0.7301, 0.25]], "relaxed_in": "r²SCAN", "starting_structure": "a calculated one from the Alexandria database"}, "ground_state": {"method": "r²SCAN", "program": "our DFT code", "energy_above_hull_meV_per_atom": 80, "magnetic_order": "none"}, "run_times": {"this_property": ["Our DFT code, r²SCAN single point with Bader charges (12 atoms, 360 k-points): 28 s on 4 vCPUs (AMD EPYC)."]}}